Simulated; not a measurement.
{"formula": "CuInO2", "space_group": "R-3m", "property": "point defect", "of": {"defect": "interstitial O"}, "method": {"name": "r²SCAN supercell at one k-point, searched from several starting structures in PBEsol, corrected for its size, and set against HSE06's band edges", "program": "VASP 6.6.1, with our DFT code for the band edges and the permittivity, and pydefect 0.10.1 for the correction", "known_error": "This sort of defect wasn't checked systematically, but donors' levels deeper than 0.1 eV were 0.4 eV from measured ones on average, and anion vacancies' 0.6 eV; formation energies were 0.5 eV off for Schottky and Frenkel pairs, nearly all in halides, and a like calculation of neutral oxygen vacancies was 0.8 eV off."}, "notes": ["Charges from +2 to −2 were calculated, in a supercell of 64 atoms whose images lie 9.6 Å apart. There, at one mean-value k-point, away from Γ, VASP relaxed 17 defect structures with PBEsol, and then, with r²SCAN, the best at each charge that the defect held. A relaxation stops, often at its first step in the second functional, once it is predicted to gain under 4 meV more in the first or 8 meV in the second, and that gain is counted. One that runs out of steps may have up to 50 meV left. The size correction (after Kumagai and Oba) uses a static permittivity of 6.7 to 9.0 by axis.", "O₂ is taken as no richer than at 1000 K and 1 bar, and all else is at 0 K.", "The remaining notes are on the crystal's structure and ground state.", "r²SCAN binds monovalent Cu in oxides too weakly against divalent Cu and the metal, by about 0.1 eV for each Cu atom in our test against measurement. So it makes Cu₂O unstable against CuO and Cu, though the real one is stable.", "r²SCAN puts Cu's and Ag's filled d levels too high, so such a compound's gap is typically 0.8 to 1.5 eV too narrow, and can close."], "caution": "Some of these results are doubtful; see the notes after them.", "structure": {"cell": {"a": 3.307, "c": 17.318}, "sites": [["Cu", "3a", 0, 0, 0], ["In", "3b", 0, 0, 0.5], ["O", "6c", 0, 0, 0.1056]], "relaxed_in": "r²SCAN", "starting_structure": "a measured one from the Crystallography Open Database"}, "values": {"host_band_gap_eV": 1.69, "stable_charges": [1, 0], "transition_levels": [{"charges": "+1/0", "above_valence_band_eV": 0.66, "below_conduction_band_eV": 1.03}], "formation_energy_with_fermi_level_at_valence_band_top_eV": {"+1": 0.26, "0": 0.91, "-1": 2.86}, "formation_energy_with_fermi_level_in_mid_gap_eV": 0.91, "growth_for_these_energies": {"favours_the_defect": "most", "chemical_potentials_from_elements_at_0_K_eV": {"O": -1.54}, "in_equilibrium_with": ["the phases into which the crystal would decompose, in its place", "solid CuO from the Materials Project", "solid In₂O₃ from the Materials Project"]}, "unpaired_electrons": {"+1": 1, "0": 2}, "capture_of_a_carrier": {"charge_before": 1, "captures": "electron", "zero_phonon_line_eV": 1.03, "relaxation_energy_eV": 0.19, "mean_phonon_energy_meV": null, "huang_rhys_factor": null, "classical_barrier_to_nonradiative_capture_eV": null, "emission_peak_if_radiative_eV": 0.84, "emission_width_at_300_K_eV": 0.23}}, "ground_state": {"method": "r²SCAN", "program": "our DFT code", "energy_above_hull_meV_per_atom": 21, "magnetic_order": "none"}, "notes_on_the_results": {"notes": ["Aligned by the mean electrostatic potential, HSE06's valence-band top lies 0.78 eV below r²SCAN's, and its conduction-band bottom 0.20 eV above r²SCAN's, whose gap is 0.70 eV with the supercell's settings. Unless it is said below, a deep level stays put while those edges move, so its depth changes by that edge's shift.", "No negative state was found to be stable in the gap (though the crossing (0/−1) lies only 0.26 eV inside the conduction band).", "At a charge of 0, with two unpaired electrons and 80% of the atoms' spin on one O and three Cu, it has 3 Cu at 1.95 Å and 1 In at 2.34 Å. At a charge of +1, with one unpaired electron and 64% of the atoms' spin on three Cu, it has 3 Cu at 1.92 to 1.95 Å and 1 In at 2.42 Å.", "These energies put the crystal 21 meV per atom above its competing phases of other formulas, which is within the functional's error, so it is taken as level with them, which narrows the chemical potentials' range or fixes them. From its element at 0 K, whatever else that would form, it costs 1.54 eV less.", "At a charge of +1 the defect can capture an electron from the conduction-band bottom, which frees 1.03 eV. The atoms then move, by 1.2 amu^½ Å in mass-weighted distance, and give 0.19 eV to phonons, so the emission peaks at 0.84 eV. Of that relaxation, 0.12 eV is the correction for the cell's size, mostly for the ions' polarisation beyond it. The motion and its forces are only those within the cell. They relax too little within the cell for the phonons' energy to be told from noise, but by a classical estimate the band is 0.23 eV wide at half its height at 300 K. As it came, that energy is 53 meV, for a Huang–Rhys factor of 3.7, which is only for information. The two states' parabolas cross 0.92 eV up, which is the classical barrier to capture without light. Any error in HSE06's gap passes into these energies. With so little relaxation the barrier can't be told from noise either. In our tests in GaN, this method's emission peaks were 0.15 to 0.9 eV too low.", "These numbers aren't settled, and are only for information. With the Fermi level at the valence-band top, the formation energy came out at 1.92 eV at a charge of +2.", "With the Fermi level at the valence-band top, the formation energy is 5.52 eV at a charge of −2. By these runs that charge is never stable, and in a larger cell the defect may not keep it.", "The level (+1/0) lies inside r²SCAN's own valence band, and would leave the gap if it moved with that edge to HSE06's. Each charge's spin was chosen in PBEsol, at a k-point that splits degenerate levels, so a higher one may be the true one. Only its likeliest places were calculated, so a lower one may have been missed. Only the nearest neighbours are listed, so longer bonds may be left out."]}, "run_times": {"this_property": ["Our DFT code, r²SCAN single point (4 atoms, 196 k-points): 5 s on 4 vCPUs (AMD EPYC).", "Our DFT code, HSE06 single point with band energies (4 atoms, 256 k-points, bands at 2 k-points): 20 s on 16 vCPUs (AMD EPYC).", "Our DFT code, r²SCAN single point with band energies (4 atoms, 432 k-points, bands at 4 k-points): 5 s on 4 vCPUs (AMD EPYC).", "Our DFT code, r²SCAN DFPT Γ-point phonons, permittivity and Born charges with their ground state (4 atoms, 500 k-points, further k-points of its own for the field's response): 23 s on 16 vCPUs (AMD EPYC).", "pydefect, finite-size charge corrections, 16 runs: 2 to 3 s each on 4 vCPUs (AMD EPYC), summing to 35 s.", "Its runs, timed or not, include those on the perfect crystal, and any on an element, but not those behind its hull of competing phases."]}}